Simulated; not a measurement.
{"formula": "Na2UF8", "space_group": "I4/mmm", "property": "orbital make-up of the electronic states", "method": {"name": "r²SCAN, with Löwdin's projections of the states", "program": "our DFT code", "known_error": "In our tests on 61 crystals, our DFT code and VASP agreed within 0.05 eV on a centre and 1 point on a share nine times in ten, but another choice of orbitals often changes a share by 10 to 60% of itself, and typically moves a centre by 0.1 eV, or by 0.3 for an early metal's d and 0.7 for a metal's p."}, "notes": ["Our DFT code projects the states on free atoms' orbitals, made orthogonal by Löwdin's method, and our own script averages over energy, so counts and shares are approximate.", "A shell's centre is the mean energy of the middle 80% of its filled states, over all its element's atoms, and its marks are the means around their 10% and 90% points. Its count includes its share of the bonds, so a formally empty shell has one too.", "What a shell has below the lowest energy that is counted, as in the 2s bands of N, O and F, is left out, so its count can be short.", "Energies are from the valence-band top, and states are counted down to −12 eV. A shell may have gaps between its marks, so its centre is a mean and needn't be a level. Weight in a distant band can pull a mark far out, and the centre too.", "In reality the 5f states of U are much changed by spin–orbit coupling and by correlation, which are left out, so their figures are only a rough guide.", "The shares of the highest filled and the lowest empty state are means over any states that are degenerate with them. Those within 0.3 eV can differ, since a flatter band nearby can outweigh that state.", "The rest of the states lies in shells that aren't named, such as most elements' outer s, or in no orbital, as between the atoms. Most metals' empty p shells aren't projected on, so their neighbours' counts and shares take in part of that weight.", "The d shell of U is wide enough to take in part of the neighbours' states, so its weight in the filled states can be too high.", "The remaining notes are on the crystal's structure and ground state.", "In our tests against measurement, r²SCAN bound uranium's fluorides and chlorides too strongly, by 0.06 to 0.24 eV per atom, and most at its highest valences.", "Where empty 5f levels set the gap, that in r²SCAN can be far narrower than a hybrid functional's, and we haven't tested it against measurement.", "With spin–orbit coupling a gap in r²SCAN is usually too narrow, so it needn't be nearer the real one than the gap without."], "values": {"filled_shells": {"U 6d": {"electrons_per_atom": 1.3, "centre_eV": -3.12, "lower_mark_eV": -3.3, "upper_mark_eV": -2.7}, "U 5f": {"electrons_per_atom": 2.2, "centre_eV": -1.94, "lower_mark_eV": -2.7, "upper_mark_eV": -0.9}, "F 2p": {"electrons_per_atom": 5.4, "centre_eV": -1.63, "lower_mark_eV": -3.2, "upper_mark_eV": -0.4}}, "shares_within_0.3_eV_of_the_valence_band_top_percent": {"F 2p": 99}, "shares_within_0.3_eV_of_the_conduction_band_bottom_percent": {"U 5f": 84, "F 2p": 14, "the rest": 2}, "shares_of_the_highest_filled_state_percent": {"F 2p": 100}, "shares_of_the_lowest_empty_state_percent": {"U 5f": 88, "F 2p": 9, "the rest": 3}}, "structure": {"cell": {"a": 5.497, "c": 10.466}, "sites": [["Na", "4d", 0, 0.5, 0.25], ["U", "2a", 0, 0, 0], ["F", "16m", 0.2215, 0.2215, 0.1182]], "relaxed_in": "r²SCAN", "starting_structure": "a calculated one from the Materials Project"}, "ground_state": {"method": "r²SCAN", "program": "our DFT code", "energy_above_hull_meV_per_atom": 0, "magnetic_order": "none"}, "run_times": {"this_property": ["Our DFT code, r²SCAN single point with density of states (11 atoms, 5×5×5 k-mesh, 12×12×12 k-mesh for the density of states): 10 s on 16 vCPUs (AMD EPYC)."]}}